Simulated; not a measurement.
{"formula": "NaBePO4", "space_group": "P2_1/c", "property": "relaxed structure and ground state", "method": {"name": "BLYP", "program": "dft", "in_general": "The crystal is relaxed with density functional theory in a plane-wave PAW code, using BLYP, a GGA functional, with spin. DFT starts from a learned potential's guess (PET-MAD or PET-OMat) where that lies near the starting structure, and from the starting structure too where the guess goes far. A few collinear magnetic orders are tried wherever a moment survives, and the relaxation keeps the starting symmetry unless such an order lowers it. All this is at 0 K, for perfectly ordered crystals, without zero-point energy, spin–orbit coupling, a Hubbard U or long-range dispersion forces."}, "values": {"volume_Å3_per_atom": 11.37, "density_g_per_cm3": 2.65, "formation_energy_eV_per_atom": -2.541, "band_gap_eV": 5.51, "least_direct_gap_eV": 5.51, "magnetic_order": "none"}, "structure": {"cell": {"a": 8.295, "b": 7.961, "c": 16.66, "beta": 119.75}, "sites": [["Na", "4e", 0.0033, -0.0076, 0.2496], ["Na", "4e", 0.2968, 0.0315, 0.0691], ["Na", "4e", 0.3581, 0.0271, 0.5866], ["Be", "4e", 0.0164, 0.1686, 0.4186], ["Be", "4e", 0.3206, 0.1685, 0.2411], ["Be", "4e", 0.3406, 0.6685, 0.4094], ["P", "4e", 0.0241, 0.7094, 0.9192], ["P", "4e", 0.3196, 0.7132, 0.7382], ["P", "4e", 0.3404, 0.2099, 0.9089], ["O", "4e", 0.0679, 0.248, 0.5208], ["O", "4e", 0.0965, 0.5257, 0.9347], ["O", "4e", 0.1202, 0.2342, 0.6847], ["O", "4e", 0.1302, 0.2263, 0.8776], ["O", "4e", 0.1922, 0.6708, 0.4477], ["O", "4e", 0.2081, 0.669, 0.1539], ["O", "4e", 0.2537, 0.7335, 0.8104], ["O", "4e", 0.2809, 0.5285, 0.7032], ["O", "4e", 0.3798, 0.0273, 0.891], ["O", "4e", 0.3926, 0.1687, 0.3523], ["O", "4e", 0.457, 0.2479, 0.5142], ["O", "4e", 0.4692, 0.2487, 0.2139]], "relaxed_in": "BLYP", "starting_structure": "a measured one from the Crystallography Open Database", "before_relaxation": {"space_group": "P2_1/c", "cell": {"a": 8.178, "b": 7.818, "c": 16.312, "beta": 120.09}, "sites": [["Na", "4e", 0.0022, 0.0046, 0.2499], ["Na", "4e", 0.2945, 0.0305, 0.0682], ["Na", "4e", 0.3573, 0.0288, 0.5881], ["Be", "4e", 0.0199, 0.1693, 0.419], ["Be", "4e", 0.3191, 0.1699, 0.2411], ["Be", "4e", 0.3419, 0.671, 0.409], ["P", "4e", 0.0256, 0.7098, 0.9187], ["P", "4e", 0.3178, 0.7142, 0.7372], ["P", "4e", 0.3395, 0.2113, 0.9084], ["O", "4e", 0.0699, 0.248, 0.5223], ["O", "4e", 0.1021, 0.5276, 0.9358], ["O", "4e", 0.1193, 0.2314, 0.6855], ["O", "4e", 0.1279, 0.223, 0.8762], ["O", "4e", 0.1922, 0.6674, 0.4473], ["O", "4e", 0.2092, 0.6652, 0.1542], ["O", "4e", 0.2505, 0.7322, 0.8094], ["O", "4e", 0.2775, 0.5298, 0.7006], ["O", "4e", 0.3836, 0.0299, 0.8904], ["O", "4e", 0.3921, 0.1645, 0.353], ["O", "4e", 0.4534, 0.2466, 0.5134], ["O", "4e", 0.4707, 0.2499, 0.2137]]}}, "measured": ["The calculation began from the structure of COD 9009570 (Tschermaks Mineralogische und Petrographische Mitteilungen 20 1 1973)."], "notes_on_the_results": {"notes": ["Relaxed NaBePO₄: space group P2_1/c, 84 atoms in the primitive cell, 11.37 Å³ per atom, 2.65 g/cm³", "Neighbours: Na1 has 12 O at 2.53 to 3.23 Å and 3 Be (1 at 3.05 and 2 at 3.10 Å) [distorted NaO₁₂ icosahedron; 3 more O at 3.84 Å]. Na2 has 6 O at 2.35 to 2.73 Å [1 more O at 3.18 Å]. Na3 has 6 O at 2.38 to 2.73 Å [NaO₆ octahedron, uneven bonds, angles 62 to 118°; 2 more O at 3.25 to 3.29 Å]. Be1, Be2 and Be3 have 4 O at 1.63 to 1.66 Å [BeO₄ tetrahedron, angles 106 to 114°]. P1, P2 and P3 have 4 O at 1.55 to 1.56 Å. O1, O2, O4, O7, O8 and O9 have 1 P at 1.55 to 1.56 Å, 1 Be at 1.63 to 1.66 Å and 2 Na (1 at 2.35 to 2.55 and 1 at 2.73 to 2.91 Å). O3, O11 and O12 have 1 P at 1.55 to 1.56 Å, 1 Be at 1.64 to 1.66 Å and 2 Na at 2.49 to 2.81 Å. O5 and O10 have 1 P at 1.55 to 1.56 Å, 1 Be at 1.64 Å and 2 Na (1 at 2.38 to 2.39 and 1 at 3.14 to 3.19 Å). O6 has 1 P at 1.55 Å, 1 Be at 1.64 Å and 1 Na at 2.57 Å. The shortest Na–Be distance is 2.98 Å, Na–P 3.18 Å, Na–Na 3.54 Å and Be–Be 3.92 Å.", "Formation energy: −2.541 eV per atom, from bcc Na (space group Im-3m), hcp Be (space group P6_3/mmc), black P (space group Cmce; measured enthalpies usually start from red P or else from white P, which lies higher) and O₂ molecules.", "Magnetism: no moments survive from a start with parallel spins.", "Band gap (BLYP): 5.51 eV, direct, at Γ."]}, "run_times": {"this_calculation": ["The learned potential PET-MAD, first guess at the structure, which DFT may not use (84 atoms): 14 s on 4 vCPUs (Intel Xeon).", "BLYP single point, 2 runs (84 atoms): 16 s (12 k-points, spin-polarised) and 21 s (48 k-points) on 16 vCPUs (AMD EPYC).", "BLYP relaxation (84 atoms, 12 k-points, 6 steps): 21 s on 16 vCPUs (AMD EPYC).", "BLYP single point with band energies, 2 runs (84 atoms, 12 k-points): 13 s (bands at 5 k-points) and 85 s (bands at 43 k-points) on 16 vCPUs.", "Together these used 43 vCPU-minutes."]}}